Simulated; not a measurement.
{"formula": "IrPtGe2", "space_group": "Pmc2_1", "property": "optical response and colour of a metal", "method": {"name": "r²SCAN", "program": "dft", "known_error": "In our tests on 21 metals, its reflectance near 633 nm missed the measured one by 4 percentage points in the median, but by 19 to 28 in copper, TiN and AuAl₂, and in an earlier test by 38 in VN."}, "notes": ["The spectrum is that of independent particles, without local fields or spin–orbit coupling. The free electrons' damping isn't calculated, but taken as 0.1 eV. The transitions between bands are smeared by 0.1 eV, and their lifetimes, which would smooth peaks and dips, are left out.", "A reflectance is a flat surface's at normal incidence, and the colour is that of its mirror reflection in daylight. They and ε are means over polarisations. The film is free-standing and has that mean ε, and the sunlight is AM1.5G. The sphere is far smaller than the wavelength, and a value for a range is a mean over photon energy.", "The lowest plasmon is taken as the first energy at which ε₁ rises through zero with an ε₂ under 2, or under 5 if that zero is sharp. The strongest peak of energy loss can lie far higher. Over 8 eV ε₁ often grazes zero, so the plasmon can be many eV wide, and another zero could have counted. Its energy hasn't been tested against measurement."], "structure": {"cell": {"a": 3.682, "b": 6.225, "c": 5.566}, "sites": [["Ir", "2a", 0, 0.0463, 0], ["Pt", "2b", 0.5, 0.4464, 0.008], ["Ge", "2a", 0, 0.3267, 0.6867], ["Ge", "2b", 0.5, 0.1555, 0.3098]], "relaxed_in": "r²SCAN", "starting_structure": "a calculated one from the Open Quantum Materials Database"}, "values": {"unscreened_plasma_energy_of_free_electrons_eV": 3.81, "least_unscreened_plasma_energy_over_polarisations_eV": 2.81, "polarisation_of_plasmon_and_onset": "along a", "lowest_plasmon_eV": 19.43, "interband_onset_eV": null, "reflectance_percent": {"450 nm": 49, "550 nm": 49, "633 nm": 48, "650 nm": 48}, "permittivity_at_633_nm": {"ε1": 12, "ε2": 18}, "interband_ε2": {"0.5 eV": 7.8, "0.75 eV": 11, "1 eV": 14, "1.25 eV": 16, "1.5 eV": 19, "2 eV": 18, "3 eV": 17, "5 eV": 12}, "colour_CIELAB": {"L*": 75, "a*": -1, "b*": 0, "C*": 1}, "sunlight_absorbed_by_an_opaque_piece_percent": 51, "daylight_through_a_10_nm_film_percent": 23, "width_of_hyperbolic_range_eV": 0.15, "absorption_of_a_small_sphere_in_water_um2_per_um3": {"400 to 700 nm": 9.6, "700 to 1350 nm": 3.8}, "mean_interband_ε2_from_800_to_2500_nm": 14}, "ground_state": {"method": "r²SCAN", "program": "dft", "energy_above_hull_meV_per_atom": 0, "magnetic_order": "none"}, "notes_on_the_results": {"notes": ["The DFT code found the electrons' ground state again for the spectrum, with its own PAW datasets, at the structure that an earlier build had relaxed. The spectrum's ε₁ includes, at each photon energy, the part from the empty bands above those that are summed, and from the atoms' cores where their datasets allow that.", "The free electrons' plasma energy is 3.81 eV (5.2 along a, 3.0 along b and 2.8 along c). The plasmon is given for light polarised along a, where the crystal conducts best. That polarisation's ε₁ first rises through zero at 0.89 eV, but with an ε₂ of 12 that is too damped to count as a plasmon. The lowest zero that is sharp, or has little loss, is the plasmon at 19.43 eV.", "Up to 8 eV, the mean ε₂ of the transitions between bands has a local peak of 20 at 1.6 eV. For light polarised along a, the ε₂ of the transitions between bands is already over 1 at 0.3 eV, the lowest energy that is looked at, so no onset is given. A clear window, in which it stays under 1 just above the plasmon, is looked for only where the plasmon lies under 5 eV.", "At 633 nm, by axis, ε is 4.9 + 25i along a, 13 + 19i along b and 18 + 12i along c. Depending on the polarisation, it reflects 54% along a, 47% along b and 43% along c, a contrast of 11 points.", "The absorption of a small sphere of it in water has no strong, clear peak between 0.5 and 5 eV, but rises to 37 μm² per μm³ by 5 eV. The sphere's plasmon needs ε₁ near −3.5 and a small ε₂.", "From 0.63 eV to 0.78 eV the crystal is hyperbolic: ε₁ is negative for one polarisation and positive for another, and in both larger in size than ε₂. The loss matters least at 0.71 eV, where ε is −22 + 13i along a, 9.1 + 28i along b and 11 + 6.6i along c. Its lower end is set by the positive ε₁, and just beyond it ε is 5.8 + 6.1i along c. Its upper end is set by the negative ε₁, and just beyond it ε is −11 + 12i along a.", "ε₁ only grazes zero at the plasmon of 19.43 eV, so a small change in ε₁ would remove that crossing. At energies just above the plasmon it stays under 0.02, and it turns negative again at 19.64 eV. Its widest positive stretch after that is from 20.53 eV to the spectrum's end, at 24.00 eV."]}, "run_times": {"this_property": ["r²SCAN single point with independent-particle optics (8 atoms, 480 k-points, 60 empty bands, k·p interpolation between 240 of the k-points): 98 s on 16 vCPUs (Intel Xeon)."]}}